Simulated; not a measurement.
{"material": "amorphous Si₃₂Te₆₈", "family": "selector and phase-change alloys", "design": {"base": "Te", "second": "Si", "second_percent": 32, "third": null, "third_percent": 0, "fourth": null, "fourth_percent": 0}, "nominal_atomic_percent": {"Si": 32.0, "Te": 68.0}, "method": "One cell of this glass, which learned potentials quenched from the melt and DFT then relaxed. One cell's values scatter about the glass's. The melts were cooled under a load, which was chosen to bring six trial glasses near their measured densities. So fast a quench leaves more disorder than a real glass has, and the composition may really crystallise or unmix. VASP then calculated the cells in r²SCAN+rVV10 at one k-point, without spin. A cell counts as relaxed if no force is over 0.15 eV/Å. A learned potential proposes how the ions follow a strain or a field, and directions in which it slides are pinned. That can leave one cell's modulus a fifth too high. The moduli are Voigt's averages, an upper bound. Neighbours are counted within 0.4 Å of the sum of their covalent radii but not across four-membered rings, and their means are over the atoms. The mean bond length averages each kind of bond's median. The formation energy is from the elements' crystals and molecules, whose runs had their own cutoff and k-meshes, with no correction. The electrons' responses are plain r²SCAN's. The spectrum is of independent electrons on a finer mesh, with the empty bands raised by HSE06's shift. Tauc's line is fitted where α is 100,000 to 400,000 per cm. The index is at 1550 nm, from that spectrum alone. The index leaves out the defects' absorption, below the Tauc gap or under 0.25 eV in r²SCAN. A nearly gapless cell's index can be a fifth from the others'.", "check_against_measurements": {"summary": "Against measurements on chalcogenide films and glasses, this method's mean error, and its root-mean-square error in a change, were: density 3% low and 4% (32 cases, and 1 with no value); Young's modulus 14% low and 20% (32 cases); index 7% high and 11% (18 cases); dielectric constant κ 4% high and 24% (8 cases, and 2 with no value); Tauc gap 22% low and 29% (27 cases). Over amorphous materials of all sorts, they were 1% high and 2% for 50 bond lengths, and 1% high and 13% for 53 coordination numbers. Between like materials the Tauc gap did no better than predicting no change. There were too few cases to judge dielectric constant κ. No formation energy or thermal conductivity was compared.", "properties": {"density": {"bar": "met", "least_change_taken_as_resolved": "10%"}, "Young's modulus": {"bar": "missed, with an error in a change of 20%, against a bar of 13% and 44% for predicting no change", "least_change_taken_as_resolved": "22%"}, "refractive index": {"bar": "missed, with an error in a change of 11%, against a bar of 3.5% and 22% for predicting no change", "least_change_taken_as_resolved": "13%"}, "mean bond length": {"bar": "missed, with an error in a change of 2.7% among films, against a bar of 2% and 22% for predicting no change", "least_change_taken_as_resolved": "4%"}, "mean coordination number": {"bar": "missed, with an error in a change of 13% (15% among films), against a bar of 10% and 69% for predicting no change", "least_change_taken_as_resolved": "17%"}}, "failed": {"Tauc gap, between like materials": "an error in a change of 29%, against a bar of 9% and 24% for predicting no change"}}, "atoms_in_the_cell": {"Si": 32, "Te": 68}, "density_g_per_cm3": 4.436, "youngs_modulus_gpa": 16.896, "mean_coordination": 2.64, "mean_bond_length_angstrom": 2.546, "formation_energy_ev_per_atom": 0.022, "static_dielectric_constant": 11.394, "refractive_index": 2.963, "tauc_gap_ev": 1.073, "bulk_modulus_gpa": 13.363, "shear_modulus_gpa": 6.553, "electronic_dielectric_constant": 8.372, "hse06_gap_between_levels_at_gamma_ev": 1.323, "failures": [], "structure_from_the_learned_potential": {"cubic_cell_side_angstrom": 15.328, "positions_angstrom": {"Si": [[8.898, 3.348, 4.728], [14.355, 10.235, 8.078], [9.061, 12.742, 10.362], [6.816, 11.383, 4.938], [12.65, 12.989, 10.05], [6.81, 14.093, 13.485], [1.713, 4.59, 8.748], [4.879, 6.286, 0.077], [5.084, 12.436, 13.196], [15.044, 10.623, 11.914], [12.133, 11.002, 1.244], [8.999, 6.217, 7.434], [14.314, 11.666, 1.75], [2.404, 4.152, 2.207], [10.382, 5.16, 4.428], [5.734, 13.466, 5.062], [14.478, 9.472, 13.918], [5.909, 12.505, 1.532], [8.809, 13.182, 12.679], [13.548, 3.195, 9.506], [1.063, 6.467, 15.246], [12.343, 10.534, 4.824], [3.34, 6.823, 7.348], [6.472, 10.847, 12.105], [4.444, 0.854, 12.133], [10.623, 4.477, 7.637], [1.691, 2.576, 9.941], [11.584, 15.125, 9.777], [7.361, 7.187, 13.002], [10.654, 3.088, 1.3], [3.071, 12.925, 12.093], [12.572, 14.806, 1.96]], "Te": [[6.761, 4.971, 7.643], [12.694, 8.892, 6.711], [4.077, 13.275, 6.932], [11.441, 9.207, 2.867], [13.984, 12.897, 12.235], [8.716, 10.851, 6.561], [9.34, 14.604, 8.706], [14.66, 6.986, 13.473], [13.086, 1.064, 8.152], [14.222, 12.756, 8.081], [1.328, 3.984, 15.269], [4.508, 11.171, 15.279], [8.877, 8.021, 9.069], [9.572, 2.281, 6.904], [14.768, 14.012, 1.015], [6.928, 1.072, 12.43], [4.314, 0.788, 6.974], [0.618, 5.057, 3.763], [14.65, 5.12, 8.269], [5.469, 3.971, 14.608], [14.337, 2.104, 4.067], [3.167, 4.378, 6.683], [4.631, 10.221, 5.543], [7.095, 7.545, 0.156], [7.071, 14.548, 0.613], [11.322, 4.297, 10.075], [9.704, 7.235, 12.006], [1.439, 10.218, 7.329], [8.897, 1.872, 2.695], [2.175, 10.715, 11.238], [4.124, 13.248, 3.131], [10.702, 6.416, 14.54], [11.987, 9.943, 14.278], [7.602, 10.93, 2.603], [3.768, 3.087, 11.221], [12.389, 4.906, 5.908], [3.128, 1.791, 2.678], [0.672, 10.234, 0.476], [10.78, 12.419, 5.578], [14.655, 11.425, 4.229], [6.979, 11.518, 9.72], [3.544, 0.303, 14.425], [5.614, 8.507, 11.745], [1.438, 7.798, 6.006], [8.491, 10.87, 13.653], [0.33, 7.383, 2.196], [13.985, 9.022, 10.282], [11.135, 1.148, 11.854], [14.995, 2.626, 11.492], [9.185, 7.271, 5.107], [3.078, 7.53, 14.122], [1.523, 1.357, 4.975], [2.764, 6.643, 9.805], [5.596, 7.89, 6.923], [4.192, 14.378, 10.382], [10.75, 14.418, 13.735], [1.359, 14.327, 13.272], [10.701, 13.081, 1.53], [1.56, 0.717, 8.276], [6.728, 4.841, 12.317], [6.86, 0.287, 5.388], [6.502, 4.129, 5.018], [11.714, 5.157, 2.306], [10.979, 11.11, 10.153], [12.559, 15.306, 4.411], [4.264, 5.887, 2.477], [12.517, 1.544, 0.506], [9.632, 3.844, 14.447]]}}, "structure_relaxed_by_dft": {"cubic_cell_side_angstrom": 15.305, "positions_angstrom": {"Si": [[9.032, 3.209, 4.653], [14.342, 10.22, 8.05], [9.08, 12.841, 10.328], [6.681, 11.035, 4.799], [12.613, 12.986, 10.07], [6.818, 14.14, 13.354], [1.523, 4.543, 8.905], [4.918, 6.194, 0.096], [5.1, 12.503, 13.034], [15.054, 10.616, 11.876], [12.174, 10.998, 1.255], [8.913, 6.18, 7.342], [14.359, 11.621, 1.778], [2.395, 4.142, 2.301], [10.443, 5.081, 4.371], [5.667, 13.116, 4.984], [14.498, 9.431, 13.867], [5.841, 12.559, 1.429], [8.851, 13.272, 12.627], [13.353, 3.416, 9.729], [1.093, 6.432, 15.208], [12.273, 10.544, 4.81], [3.212, 6.626, 7.232], [6.456, 10.919, 11.961], [4.28, 1.064, 12.238], [10.578, 4.509, 7.588], [1.356, 2.702, 10.382], [11.633, 15.16, 9.852], [7.366, 7.222, 12.978], [10.79, 3.114, 1.191], [3.025, 13.006, 11.998], [12.655, 14.817, 2.005]], "Te": [[6.771, 4.779, 7.626], [12.615, 8.916, 6.723], [4.189, 13.463, 6.965], [11.441, 9.181, 2.84], [13.936, 12.861, 12.246], [8.616, 10.645, 6.446], [9.469, 14.644, 8.625], [14.761, 6.976, 13.334], [13.263, 1.234, 8.352], [14.162, 12.747, 8.074], [1.308, 3.934, 0.032], [4.434, 11.278, 15.098], [8.738, 7.9, 9.039], [9.73, 2.217, 6.854], [14.891, 13.998, 1.181], [6.782, 1.033, 12.104], [5.133, 0.837, 6.502], [0.633, 5.089, 3.842], [14.484, 5.323, 8.532], [5.684, 3.935, 14.592], [14.43, 1.97, 4.396], [2.883, 4.115, 6.819], [4.505, 9.785, 5.067], [7.047, 7.569, 0.155], [7.019, 14.612, 0.517], [11.07, 4.438, 10.074], [9.784, 7.333, 12.192], [1.45, 10.174, 7.31], [9.068, 1.82, 2.557], [2.208, 10.756, 11.201], [4.05, 13.238, 3.052], [10.805, 6.699, 14.719], [12.008, 9.949, 14.263], [7.62, 11.061, 2.457], [3.493, 3.319, 11.52], [12.411, 4.94, 5.933], [3.096, 1.723, 2.684], [0.71, 10.184, 0.458], [10.609, 12.363, 5.515], [14.627, 11.374, 4.266], [6.825, 11.951, 9.667], [3.574, 0.191, 14.474], [5.679, 8.561, 11.622], [1.348, 7.774, 5.918], [8.479, 10.928, 13.495], [0.428, 7.4, 2.175], [13.992, 9.017, 10.269], [10.927, 1.211, 11.858], [14.625, 2.99, 11.873], [9.096, 7.127, 4.954], [3.139, 7.42, 14.09], [1.656, 0.989, 4.922], [2.755, 6.614, 9.735], [5.467, 7.492, 6.507], [3.78, 14.796, 10.204], [10.75, 14.485, 13.787], [1.321, 14.324, 13.286], [10.774, 13.101, 1.556], [1.195, 0.418, 9.267], [6.545, 4.952, 12.179], [7.298, 15.037, 5.162], [6.561, 3.755, 5.038], [11.901, 5.079, 2.319], [10.912, 11.118, 10.092], [12.534, 15.236, 4.474], [4.334, 5.789, 2.507], [12.645, 1.525, 0.457], [9.816, 4.056, 14.386]]}}, "run_times": ["melt and quench on a learned NEP in LAMMPS, and an anneal on PET-MAD-S 1.6, 6 runs (100 atoms): 765 to 2,801 s each on 4 vCPUs (AMD EPYC, Intel Xeon).", "r²SCAN+rVV10 relaxation in VASP, 6 runs (100 atoms): 1,073 to 3,195 s each on 16 vCPUs (AMD EPYC).", "r²SCAN response to a field in VASP, 3 runs (100 atoms): 2,078 to 3,145 s each on 16 vCPUs (AMD EPYC).", "r²SCAN+rVV10 force constants in VASP, 3 runs (100 atoms): 648 to 1,451 s each on 16 vCPUs (AMD EPYC).", "r²SCAN+rVV10 elastic constants in VASP, 6 runs (100 atoms): 855 to 1,484 s each on 16 vCPUs (AMD EPYC, Intel Xeon).", "HSE06 levels in VASP, 4 runs (100 atoms): 207 to 295 s each on 16 vCPUs (AMD EPYC).", "r²SCAN optical spectrum in VASP, 4 runs (100 atoms): 455 to 1,727 s each on 16 vCPUs (AMD EPYC, Intel Xeon).", "r²SCAN response to a field in VASP, with no result: 126 s on 16 vCPUs (AMD EPYC)."]}